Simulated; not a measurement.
{"formula": "Tc", "space_group": "P6_3/mmc", "property": "sound speeds, the Debye temperature, and rough estimates of the thermal conductivity", "method": {"name": "Christoffel's equation for sound, starting from the crystal as relaxed in rVV10", "program": "VASP 6.6.1", "run_in": "rVV10", "by_quantity": ["Debye temperature, longitudinal speed of sound, transverse speed of sound: rVV10, from the elastic constants"], "in_general": "The elastic constants, from strained cells in the ground state's own method, give the speeds and the Debye temperature. Cahill's model gives the conductivity of a glass, and Slack's formula a rough one for the crystal, with no scattering calculated and the anharmonicity guessed from Poisson's ratio. In our test on 51 measured crystals, with r²SCAN's elastic constants, Slack's was typically off by a factor of 2.6, either way. The ground state's own program gives the stresses. Our own scripts fit the elastic constants to them, and apply the published formulas."}, "structure": {"cell": {"a": 2.775, "c": 4.447}, "sites": [["Tc", "2c", "1/3", "2/3", 0.25]], "relaxed_in": "rVV10", "starting_structure": "a measured one from the Crystallography Open Database"}, "values": {"longitudinal_sound_speed_of_a_polycrystal_in_km/s": 6.48, "shear_sound_speed_of_a_polycrystal_in_km/s": 3.45, "Debye_mean_of_the_sound_speeds_in_km/s": 3.84, "highest_sound_speed_in_any_direction_in_km/s": 6.92, "lowest_sound_speed_in_any_direction_in_km/s": 3.3, "acoustic_impedance_of_a_polycrystal_in_MRayl": 71.1, "Debye_temperature_from_the_elastic_constants_in_K": 466, "least_lattice_thermal_conductivity_at_300_K_by_Cahill's_model_in_W/(m_K)": 1.05, "lattice_thermal_conductivity_at_300_K_by_Slack's_formula_in_W/(m_K)": null}, "notes_on_the_results": {"notes": ["Sound, from the elastic constants by VASP's rVV10: in a polycrystal 6.48 km/s lengthwise and 3.45 in shear, from a bulk modulus of 287 GPa, a shear modulus of 130 GPa and a density of 10.97 g/cm³. Its acoustic impedance is 71.1 MRayl.", "The three waves' speeds in km/s are 6.52, 3.34 and 3.30 along a; 6.92, 3.30 and 3.30 along c. Over all directions they range from 3.30 to 6.92.", "Debye temperature: 466 K, from a mean speed of 3.84 km/s, which is over the single crystal's directions and weights the slowest waves most.", "Cahill's model gives 1.05 W/(m K) at 300 K for the conductivity that its lattice would have as a glass, which is roughly the least that it could have.", "In rVV10 it is a metal, whose electrons carry and scatter heat, so Slack's estimate is left out."]}, "run_times": {"this_calculation": ["The learned potential PET-OMat, finite-difference Hessian to precondition DFT's relaxation, 4 runs (2 atoms): 1 to 9 s each on 4 vCPUs (AMD EPYC), summing to 19 s.", "VASP, rVV10 relaxation in a fixed cell for the elastic constants, 4 runs (2 atoms, 15,138 k-points): from 80 s (1 step) to 42 min (10 steps) on 16 vCPUs, summing to 68 min.", "Together these used 18 vCPU-hours."]}}